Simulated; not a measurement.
{"series": "Core levels after adsorption of Hhfac on the metals, nitrides and oxides that meet in selective deposition", "what_changes": "the surface", "about": "These values are gathered from the members' own records, and the series may have further members that aren't given here. A pair of members is compared in the methods that have both. The methods disagree on it if two put it in opposite orders, each by more than any stated margin, and it's otherwise too close to tell if one is within that margin. Signs are counted likewise. A percentage is null where the mean size is within the margin. Agreement between methods doesn't show that they're right.", "quantities": [{"quantity": "O 1s binding energy from the Fermi level, in eV", "methods_and_checks": ["Plane-wave PAW DFT in VASP 6.6.1, as the difference of total energies with and without a core hole, corrected on a surface for the hole's periodic images. Each functional takes the same structure, which r²SCAN+rVV10 in our DFT code relaxed, mostly from a learned potential's proposal. Each element's binding energies are tied to one measured line, so the functionals' agreement on their size shows little, and it's their changes between members that test them. The runs have a frozen core, and on our test molecules r²SCAN's 2p shifts of Al, Si, P and S were on average 6 to 7% larger than all-electron PySCF's, by up to 0.6 eV, and some metals' were off by as large a share or more. A small shift whose initial- and final-state parts nearly cancel can be off by a larger one. A member with unlike atoms of an element gives the sort that its note names. Unless the quantity names an element, that atom can be of another element from one member to the next, as the one that binds comes first. Outside metals each face has its own zero, its vacuum level, so a change of binding energy between faces includes that of their potentials, and spectra wouldn't show it as it stands. Members can differ in their site and coverage, and their own records have the known errors."], "members": [{"member": "bare Cu(111)", "note": "1s of O in Hhfac, bonded to H and C, and to Cu of the surface; its sort is unchecked against measurements", "r²SCAN": 532.33, "RPBE": 532.32, "PBEsol": 532.38}, {"member": "bare Ru(0001)", "note": "1s of O in Hhfac, bonded to C, and to Ru of the surface; its sort is unchecked against measurements", "r²SCAN": 530.46, "RPBE": 530.51, "PBEsol": 530.68}, {"member": "Ru(0001), with a quarter layer of O in hcp hollows (2×2)", "note": "1s of O in Hhfac, bonded to C, and to 2 Ru of the surface; its sort is unchecked against measurements", "r²SCAN": 530.82, "RPBE": 530.87, "PBEsol": 531.09}, {"member": "bare Mo(110)", "note": "1s of O in Hhfac, bonded to C, and to 2 Mo of the surface; its sort is unchecked against measurements", "r²SCAN": 531.39, "RPBE": 531.4, "PBEsol": 531.59}, {"member": "Mo(110), with half a layer of O in threefold hollows (2×1)", "note": "1s of O in Hhfac, bonded to C, and to 3 Mo of the surface; its sort is unchecked against measurements", "r²SCAN": 532.21, "RPBE": 532.18, "PBEsol": 532.39}, {"member": "bare W(110)", "note": "1s of O in Hhfac, bonded to C, and to W of the surface; its sort is unchecked against measurements", "r²SCAN": 531.14, "RPBE": 531.17, "PBEsol": 531.34}, {"member": "bare TiN(100)", "note": "1s of O in Hhfac, bonded to C, and to Ti of the surface; its sort is unchecked against measurements", "r²SCAN": 531.57, "RPBE": 531.42, "PBEsol": 531.55}, {"member": "TiN(111), with a full layer of O in the places of the next N, and H on one O in three", "note": "1s of O in Hhfac, bonded to C, and to Ti of the surface; its sort is unchecked against measurements", "r²SCAN": 531.56, "RPBE": 531.45, "PBEsol": 531.6}]}, {"quantity": "shift from free Hhfac's O bonded to H and C, in eV", "methods_and_checks": ["Plane-wave PAW DFT in VASP 6.6.1, as the difference of total energies with and without a core hole, corrected on a surface for the hole's periodic images. Each functional takes the same structure, which r²SCAN+rVV10 in our DFT code relaxed, mostly from a learned potential's proposal. Each element's binding energies are tied to one measured line, so the functionals' agreement on their size shows little, and it's their changes between members that test them. The runs have a frozen core, and on our test molecules r²SCAN's 2p shifts of Al, Si, P and S were on average 6 to 7% larger than all-electron PySCF's, by up to 0.6 eV, and some metals' were off by as large a share or more. A small shift whose initial- and final-state parts nearly cancel can be off by a larger one. A member with unlike atoms of an element gives the sort that its note names. Unless the quantity names an element, that atom can be of another element from one member to the next, as the one that binds comes first. Outside metals each face has its own zero, its vacuum level, so a change of binding energy between faces includes that of their potentials, and spectra wouldn't show it as it stands. Members can differ in their site and coverage, and their own records have the known errors."], "members": [{"member": "bare Cu(111)", "note": "1s of O in Hhfac, bonded to H and C, and to Cu of the surface; counted from free Hhfac's O bonded to H and C; its sort is unchecked against measurements", "r²SCAN": -3.26, "RPBE": -3.28, "PBEsol": -3.1}, {"member": "bare Ru(0001)", "note": "1s of O in Hhfac, bonded to H and C, and to Ru of the surface; counted from free Hhfac's O bonded to H and C; its sort is unchecked against measurements", "r²SCAN": -3.04, "RPBE": -3.02, "PBEsol": -2.83}, {"member": "Ru(0001), with a quarter layer of O in hcp hollows (2×2)", "note": "1s of O in Hhfac, bonded to H and C; counted from free Hhfac's O bonded to H and C; its sort is unchecked against measurements", "r²SCAN": -2.29, "RPBE": -2.26, "PBEsol": -2.15}, {"member": "bare Mo(110)", "note": "1s of O in Hhfac, bonded to H and C, and to 2 Mo of the surface; counted from free Hhfac's O bonded to H and C; its sort is unchecked against measurements", "r²SCAN": -1.87, "RPBE": -1.95, "PBEsol": -1.74}, {"member": "Mo(110), with half a layer of O in threefold hollows (2×1)", "note": "1s of O in Hhfac, bonded to H and C, and to 2 Mo of the surface; counted from free Hhfac's O bonded to H and C; its sort is unchecked against measurements", "RPBE": -1.62, "PBEsol": -1.41}, {"member": "bare W(110)", "note": "1s of O in Hhfac, bonded to H and C, and to W of the surface; counted from free Hhfac's O bonded to H and C; its sort is unchecked against measurements", "r²SCAN": -2.71, "RPBE": -2.74, "PBEsol": -2.58}, {"member": "bare TiN(100)", "note": "1s of O in Hhfac, bonded to H and C, and to Ti of the surface; counted from free Hhfac's O bonded to H and C; its sort is unchecked against measurements", "r²SCAN": -4.24, "RPBE": -4.25, "PBEsol": -4.11}, {"member": "TiN(111), with a full layer of O in the places of the next N, and H on one O in three", "note": "1s of O in Hhfac, bonded to H and C; counted from free Hhfac's O bonded to H and C; its sort is unchecked against measurements", "r²SCAN": -3.35, "RPBE": -3.38, "PBEsol": -3.34}, {"member": "β-Si₃N₄(0001) with 6.0 NH₂ and 6.0 NH per nm²", "note": "1s of O in Hhfac, bonded to H and C; counted from free Hhfac's O bonded to H and C; its sort is unchecked against measurements", "r²SCAN": -4.41, "HSE06": -4.42, "PBEsol": -4.39}, {"member": "hydroxylated α-Al₂O₃(0001), with 15.3 bridging OH per nm²", "note": "1s of O in Hhfac (which has no bond to the surface), bonded to H and C; counted from free Hhfac's O bonded to H and C; its own record has a doubt; its sort is unchecked against measurements. Its energy was slow to settle, probably as electrons drifted into a level that the hole pulls down, so every functional's value may include some or all of that transfer. Its values, but for PBEsol's, are from a second start, which stops sooner, with less transfer of electrons, and where a transfer is real the first may be the better.", "HSE06": -1.11, "PBEsol": -1.31}, {"member": "hydroxylated monoclinic HfO₂(-111), with 2.3 terminal OH and 2.3 bridging OH per nm²", "note": "1s of O in Hhfac, bonded to H and C; counted from free Hhfac's O bonded to H and C; its sort is unchecked against measurements", "r²SCAN": -1.68, "HSE06": -1.63, "PBEsol": -1.67}, {"member": "amorphous SiO₂ with 4.1 OH per nm²", "note": "1s of O in Hhfac (which has no bond to the surface), bonded to H and C; counted from free Hhfac's O bonded to H and C; its sort is unchecked against measurements", "r²SCAN": -0.45, "HSE06": -0.45, "PBEsol": -0.49}, {"member": "α-cristobalite SiO₂(101) with 4.9 single silanols per nm²", "note": "1s of O in Hhfac (which has no bond to the surface), bonded to H and C; counted from free Hhfac's O bonded to H and C; its sort is unchecked against measurements", "r²SCAN": 0.08, "HSE06": 0.09, "PBEsol": 0.03}, {"member": "amorphous SiO₂ with 4.1 Si–CH₃ per nm²", "note": "1s of O in Hhfac (which has no bond to the surface), bonded to H and C; counted from free Hhfac's O bonded to H and C; its sort is unchecked against measurements", "r²SCAN": -1.3, "HSE06": -1.31, "PBEsol": -1.37}]}, {"quantity": "C 1s binding energy from the Fermi level, in eV", "methods_and_checks": ["Plane-wave PAW DFT in VASP 6.6.1, as the difference of total energies with and without a core hole, corrected on a surface for the hole's periodic images. Each functional takes the same structure, which r²SCAN+rVV10 in our DFT code relaxed, mostly from a learned potential's proposal. Each element's binding energies are tied to one measured line, so the functionals' agreement on their size shows little, and it's their changes between members that test them. The runs have a frozen core, and on our test molecules r²SCAN's 2p shifts of Al, Si, P and S were on average 6 to 7% larger than all-electron PySCF's, by up to 0.6 eV, and some metals' were off by as large a share or more. A small shift whose initial- and final-state parts nearly cancel can be off by a larger one. A member with unlike atoms of an element gives the sort that its note names. Unless the quantity names an element, that atom can be of another element from one member to the next, as the one that binds comes first. Outside metals each face has its own zero, its vacuum level, so a change of binding energy between faces includes that of their potentials, and spectra wouldn't show it as it stands. Members can differ in their site and coverage, and their own records have the known errors."], "members": [{"member": "bare Cu(111)", "note": "1s of C in Hhfac, bonded to O and 2 C, and to Cu of the surface; the mean of 1 at 285.33 and 1 at 285.71 in r²SCAN; its sort is unchecked against measurements", "r²SCAN": 285.52, "RPBE": 285.49, "PBEsol": 285.62}, {"member": "bare Ru(0001)", "note": "1s of C in Hhfac, bonded to O and 2 C, and to Ru of the surface; the mean of 1 at 285.23 and 1 at 285.85 in r²SCAN; its sort is unchecked against measurements", "r²SCAN": 285.54, "RPBE": 285.54, "PBEsol": 285.67}, {"member": "Ru(0001), with a quarter layer of O in hcp hollows (2×2)", "note": "1s of C in Hhfac, bonded to O and 2 C, and to Ru of the surface; its sort is unchecked against measurements", "r²SCAN": 285.39, "RPBE": 285.43, "PBEsol": 285.58}, {"member": "bare Mo(110)", "note": "1s of C in Hhfac, bonded to O and 2 C, and to Mo of the surface; the mean of 1 at 285.44 and 1 at 286.04 in r²SCAN; its sort is unchecked against measurements", "r²SCAN": 285.74, "RPBE": 285.71, "PBEsol": 285.85}, {"member": "Mo(110), with half a layer of O in threefold hollows (2×1)", "note": "1s of C in Hhfac, bonded to O and 2 C, and to Mo of the surface; its sort is unchecked against measurements", "r²SCAN": 285.74, "RPBE": 285.73, "PBEsol": 285.9}, {"member": "bare W(110)", "note": "1s of C in Hhfac, bonded to O and 2 C, and to W of the surface; its sort is unchecked against measurements", "r²SCAN": 285.59, "RPBE": 285.57, "PBEsol": 285.72}, {"member": "bare TiN(100)", "note": "1s of C in Hhfac, bonded to 2 C and O, and to Ti of the surface; its sort is unchecked against measurements", "r²SCAN": 286.0, "RPBE": 285.87, "PBEsol": 285.99}, {"member": "TiN(111), with a full layer of O in the places of the next N, and H on one O in three", "note": "1s of C in Hhfac, bonded to O and 2 C, and to Ti of the surface; its sort is unchecked against measurements", "r²SCAN": 285.67, "RPBE": 285.54, "PBEsol": 285.67}], "agreement": {"margin": 0.1, "all methods": {"on_each_member's_sign": {"agree": 8, "disagree": 0}, "on_each_pair's_order": {"agree": 15, "disagree": 0, "too_close_to_tell": 13}}, "RPBE against r²SCAN": {"on_each_member's_sign": {"agree": 8, "disagree": 0}, "on_each_pair's_order": {"agree": 18, "disagree": 0, "too_close_to_tell": 10}, "mean_difference": -0.0387, "mean_absolute_difference_as_percent_of_the_mean_size": 0.0, "mean_absolute_difference_in_changes_between_members_as_percent_of_their_mean_size": 31.6}, "PBEsol against r²SCAN": {"on_each_member's_sign": {"agree": 8, "disagree": 0}, "on_each_pair's_order": {"agree": 15, "disagree": 0, "too_close_to_tell": 13}, "mean_difference": 0.101, "mean_absolute_difference_as_percent_of_the_mean_size": 0.0, "mean_absolute_difference_in_changes_between_members_as_percent_of_their_mean_size": 38.2}}}, {"quantity": "shift from free Hhfac's C bonded to O and 2 C, in eV", "methods_and_checks": ["Plane-wave PAW DFT in VASP 6.6.1, as the difference of total energies with and without a core hole, corrected on a surface for the hole's periodic images. Each functional takes the same structure, which r²SCAN+rVV10 in our DFT code relaxed, mostly from a learned potential's proposal. Each element's binding energies are tied to one measured line, so the functionals' agreement on their size shows little, and it's their changes between members that test them. The runs have a frozen core, and on our test molecules r²SCAN's 2p shifts of Al, Si, P and S were on average 6 to 7% larger than all-electron PySCF's, by up to 0.6 eV, and some metals' were off by as large a share or more. A small shift whose initial- and final-state parts nearly cancel can be off by a larger one. A member with unlike atoms of an element gives the sort that its note names. Unless the quantity names an element, that atom can be of another element from one member to the next, as the one that binds comes first. Outside metals each face has its own zero, its vacuum level, so a change of binding energy between faces includes that of their potentials, and spectra wouldn't show it as it stands. Members can differ in their site and coverage, and their own records have the known errors."], "members": [{"member": "bare Cu(111)", "note": "1s of C in Hhfac, bonded to O and 2 C, and to Cu of the surface; the mean of 1 at -4.15 and 1 at -3.91 in r²SCAN; counted from free Hhfac's C bonded to O and 2 C (the one at 294.33 eV in r²SCAN, 1.31, 1.36 and 1.52 Å from its heavy neighbours) and free Hhfac's C bonded to O and 2 C (the one at 294.47 eV in r²SCAN, 1.23, 1.43 and 1.54 Å from its heavy neighbours); its sort is unchecked against measurements", "r²SCAN": -4.03, "RPBE": -3.96, "PBEsol": -3.77}, {"member": "bare Ru(0001)", "note": "1s of C in Hhfac, bonded to O and 2 C, and to Ru of the surface; the mean of 1 at -4.19 and 1 at -3.43 in r²SCAN; counted from free Hhfac's C bonded to O and 2 C (the one at 294.47 eV in r²SCAN, 1.23, 1.43 and 1.54 Å from its heavy neighbours) and free Hhfac's C bonded to O and 2 C (the one at 294.33 eV in r²SCAN, 1.31, 1.36 and 1.52 Å from its heavy neighbours); its sort is unchecked against measurements", "r²SCAN": -3.81, "RPBE": -3.65, "PBEsol": -3.47}, {"member": "Ru(0001), with a quarter layer of O in hcp hollows (2×2)", "note": "1s of C in Hhfac, bonded to O and 2 C, and to Ru of the surface; counted from free Hhfac's C bonded to O and 2 C (the one at 294.47 eV in r²SCAN, 1.23, 1.43 and 1.54 Å from its heavy neighbours); its sort is unchecked against measurements", "r²SCAN": -3.87, "RPBE": -3.65, "PBEsol": -3.48}, {"member": "bare Mo(110)", "note": "1s of C in Hhfac, bonded to O and 2 C, and to Mo of the surface; the mean of 1 at -4.39 and 1 at -3.65 in r²SCAN; counted from free Hhfac's C bonded to O and 2 C (the one at 294.47 eV in r²SCAN, 1.23, 1.43 and 1.54 Å from its heavy neighbours) and free Hhfac's C bonded to O and 2 C (the one at 294.33 eV in r²SCAN, 1.31, 1.36 and 1.52 Å from its heavy neighbours); its sort is unchecked against measurements", "r²SCAN": -4.02, "RPBE": -3.9, "PBEsol": -3.72}, {"member": "Mo(110), with half a layer of O in threefold hollows (2×1)", "note": "1s of C in Hhfac, bonded to O and 2 C, and to Mo of the surface; counted from free Hhfac's C bonded to O and 2 C (the one at 294.33 eV in r²SCAN, 1.31, 1.36 and 1.52 Å from its heavy neighbours); its sort is unchecked against measurements", "r²SCAN": -3.49, "RPBE": -3.37, "PBEsol": -3.21}, {"member": "bare W(110)", "note": "1s of C in Hhfac, bonded to O and 2 C, and to W of the surface; counted from free Hhfac's C bonded to O and 2 C (the one at 294.47 eV in r²SCAN, 1.23, 1.43 and 1.54 Å from its heavy neighbours); its sort is unchecked against measurements. Of its like atoms that share a line, only the one with the hole gives the shift. They differ in the gas, so a step to another member can include a change of atom.", "r²SCAN": -3.96, "RPBE": -3.85, "PBEsol": -3.72}, {"member": "bare TiN(100)", "note": "1s of C in Hhfac, bonded to 2 C and O, and to Ti of the surface; counted from free Hhfac's C bonded to O and 2 C (the one at 294.33 eV in r²SCAN, 1.31, 1.36 and 1.52 Å from its heavy neighbours); its sort is unchecked against measurements", "r²SCAN": -5.62, "RPBE": -5.51, "PBEsol": -5.37}, {"member": "TiN(111), with a full layer of O in the places of the next N, and H on one O in three", "note": "1s of C in Hhfac, bonded to O and 2 C, and to Ti of the surface; counted from free Hhfac's C bonded to O and 2 C (the one at 294.47 eV in r²SCAN, 1.23, 1.43 and 1.54 Å from its heavy neighbours); its sort is unchecked against measurements", "r²SCAN": -5.32, "RPBE": -5.21, "PBEsol": -5.13}, {"member": "β-Si₃N₄(0001) with 6.0 NH₂ and 6.0 NH per nm²", "note": "1s of C in Hhfac, bonded to O and 2 C, and to N of the surface; counted from free Hhfac's C bonded to O and 2 C (the one at 294.33 eV in r²SCAN, 1.31, 1.36 and 1.52 Å from its heavy neighbours); its sort is unchecked against measurements", "r²SCAN": -2.31, "HSE06": -2.29, "PBEsol": -2.33}, {"member": "hydroxylated monoclinic HfO₂(-111), with 2.3 terminal OH and 2.3 bridging OH per nm²", "note": "1s of C in Hhfac, bonded to O and 2 C, and to O of the surface; counted from free Hhfac's C bonded to O and 2 C (the one at 294.33 eV in r²SCAN, 1.31, 1.36 and 1.52 Å from its heavy neighbours); its sort is unchecked against measurements", "r²SCAN": -0.21, "HSE06": -0.18, "PBEsol": -0.25}, {"member": "amorphous SiO₂ with 4.1 OH per nm²", "note": "1s of C in Hhfac (which has no bond to the surface), bonded to O and 2 C; counted from free Hhfac's C bonded to O and 2 C (the one at 294.33 eV in r²SCAN, 1.31, 1.36 and 1.52 Å from its heavy neighbours); its sort is unchecked against measurements. Of its like atoms that share a line, only the one with the hole gives the shift. They differ in the gas, so a step to another member can include a change of atom.", "r²SCAN": -0.6, "HSE06": -0.6, "PBEsol": -0.63}, {"member": "α-cristobalite SiO₂(101) with 4.9 single silanols per nm²", "note": "1s of C in Hhfac (which has no bond to the surface), bonded to O and 2 C; counted from free Hhfac's C bonded to O and 2 C (the one at 294.33 eV in r²SCAN, 1.31, 1.36 and 1.52 Å from its heavy neighbours); its own record has a doubt; its sort is unchecked against measurements. Its energy was slow to settle, probably as electrons drifted into a level that the hole pulls down, so every functional's value may include some or all of that transfer. Of its like atoms that share a line, only the one with the hole gives the shift. They differ in the gas, so a step to another member can include a change of atom.", "HSE06": -0.08, "PBEsol": -0.15}, {"member": "amorphous SiO₂ with 4.1 Si–CH₃ per nm²", "note": "1s of C in Hhfac (which has no bond to the surface), bonded to O and 2 C; counted from free Hhfac's C bonded to O and 2 C (the one at 294.47 eV in r²SCAN, 1.23, 1.43 and 1.54 Å from its heavy neighbours); its sort is unchecked against measurements. Of its like atoms that share a line, only the one with the hole gives the shift. They differ in the gas, so a step to another member can include a change of atom.", "r²SCAN": -1.38, "HSE06": -1.37, "PBEsol": -1.43}]}, {"quantity": "F 1s binding energy from the Fermi level, in eV", "methods_and_checks": ["Plane-wave PAW DFT in VASP 6.6.1, as the difference of total energies with and without a core hole, corrected on a surface for the hole's periodic images. Each functional takes the same structure, which r²SCAN+rVV10 in our DFT code relaxed, mostly from a learned potential's proposal. Each element's binding energies are tied to one measured line, so the functionals' agreement on their size shows little, and it's their changes between members that test them. The runs have a frozen core, and on our test molecules r²SCAN's 2p shifts of Al, Si, P and S were on average 6 to 7% larger than all-electron PySCF's, by up to 0.6 eV, and some metals' were off by as large a share or more. A small shift whose initial- and final-state parts nearly cancel can be off by a larger one. A member with unlike atoms of an element gives the sort that its note names. Unless the quantity names an element, that atom can be of another element from one member to the next, as the one that binds comes first. Outside metals each face has its own zero, its vacuum level, so a change of binding energy between faces includes that of their potentials, and spectra wouldn't show it as it stands. Members can differ in their site and coverage, and their own records have the known errors."], "members": [{"member": "bare Cu(111)", "note": "1s of F in Hhfac, bonded to C; its sort is unchecked against measurements", "r²SCAN": 687.34, "RPBE": 687.29, "PBEsol": 687.27}, {"member": "bare Ru(0001)", "note": "1s of F in Hhfac, bonded to C; the mean of 3 at 687.16 and 3 at 687.63 in r²SCAN; its sort is unchecked against measurements", "r²SCAN": 687.4, "RPBE": 687.3, "PBEsol": 687.28}, {"member": "Ru(0001), with a quarter layer of O in hcp hollows (2×2)", "note": "1s of F in Hhfac, bonded to C; its sort is unchecked against measurements", "r²SCAN": 687.23, "RPBE": 687.21, "PBEsol": 687.23}, {"member": "bare Mo(110)", "note": "1s of F in Hhfac, bonded to C; the mean of 3 at 687.69 and 3 at 687.59 in r²SCAN; its sort is unchecked against measurements", "r²SCAN": 687.64, "RPBE": 687.52, "PBEsol": 687.53}, {"member": "Mo(110), with half a layer of O in threefold hollows (2×1)", "note": "1s of F in Hhfac, bonded to C; its sort is unchecked against measurements", "r²SCAN": 687.46, "RPBE": 687.39, "PBEsol": 687.4}, {"member": "bare W(110)", "note": "1s of F in Hhfac, bonded to C, and to W of the surface; its sort is unchecked against measurements", "r²SCAN": 687.32, "RPBE": 687.2, "PBEsol": 687.26}, {"member": "bare TiN(100)", "note": "1s of F in Hhfac, bonded to C; its sort is unchecked against measurements", "r²SCAN": 688.14, "RPBE": 687.95, "PBEsol": 687.92}, {"member": "TiN(111), with a full layer of O in the places of the next N, and H on one O in three", "note": "1s of F in Hhfac, bonded to C; its sort is unchecked against measurements", "r²SCAN": 687.97, "RPBE": 687.85, "PBEsol": 687.84}], "agreement": {"margin": 0.1, "all methods": {"on_each_member's_sign": {"agree": 8, "disagree": 0}, "on_each_pair's_order": {"agree": 19, "disagree": 0, "too_close_to_tell": 9}}, "RPBE against r²SCAN": {"on_each_member's_sign": {"agree": 8, "disagree": 0}, "on_each_pair's_order": {"agree": 19, "disagree": 0, "too_close_to_tell": 9}, "mean_difference": -0.0988, "mean_absolute_difference_as_percent_of_the_mean_size": 0.0, "mean_absolute_difference_in_changes_between_members_as_percent_of_their_mean_size": 16.2}, "PBEsol against r²SCAN": {"on_each_member's_sign": {"agree": 8, "disagree": 0}, "on_each_pair's_order": {"agree": 20, "disagree": 0, "too_close_to_tell": 8}, "mean_difference": -0.0963, "mean_absolute_difference_as_percent_of_the_mean_size": 0.0, "mean_absolute_difference_in_changes_between_members_as_percent_of_their_mean_size": 19.9}}}, {"quantity": "shift from free Hhfac's F bonded to C, in eV", "methods_and_checks": ["Plane-wave PAW DFT in VASP 6.6.1, as the difference of total energies with and without a core hole, corrected on a surface for the hole's periodic images. Each functional takes the same structure, which r²SCAN+rVV10 in our DFT code relaxed, mostly from a learned potential's proposal. Each element's binding energies are tied to one measured line, so the functionals' agreement on their size shows little, and it's their changes between members that test them. The runs have a frozen core, and on our test molecules r²SCAN's 2p shifts of Al, Si, P and S were on average 6 to 7% larger than all-electron PySCF's, by up to 0.6 eV, and some metals' were off by as large a share or more. A small shift whose initial- and final-state parts nearly cancel can be off by a larger one. A member with unlike atoms of an element gives the sort that its note names. Unless the quantity names an element, that atom can be of another element from one member to the next, as the one that binds comes first. Outside metals each face has its own zero, its vacuum level, so a change of binding energy between faces includes that of their potentials, and spectra wouldn't show it as it stands. Members can differ in their site and coverage, and their own records have the known errors."], "members": [{"member": "bare Cu(111)", "note": "1s of F in Hhfac, bonded to C; counted from free Hhfac's F bonded to C (the mean of 6 such atoms, at 694.49 eV in r²SCAN, which lie from 694.41 to 694.63); its sort is unchecked against measurements", "r²SCAN": -2.3, "RPBE": -2.36, "PBEsol": -2.26}, {"member": "bare Ru(0001)", "note": "1s of F in Hhfac, bonded to C; the mean of 3 at -2.21 and 3 at -1.88 in r²SCAN; counted from free Hhfac's F bonded to C (the mean of 3 such atoms, at 694.42 eV in r²SCAN) and free Hhfac's F bonded to C (the mean of 3 such atoms, at 694.56 eV in r²SCAN, which lie from 694.52 to 694.63); its sort is unchecked against measurements", "r²SCAN": -2.04, "RPBE": -2.09, "PBEsol": -1.99}, {"member": "Ru(0001), with a quarter layer of O in hcp hollows (2×2)", "note": "1s of F in Hhfac, bonded to C; counted from free Hhfac's F bonded to C (the mean of 6 such atoms, at 694.49 eV in r²SCAN, which lie from 694.41 to 694.63); its sort is unchecked against measurements", "r²SCAN": -2.05, "RPBE": -2.03, "PBEsol": -1.92}, {"member": "bare Mo(110)", "note": "1s of F in Hhfac, bonded to C; the mean of 3 at -2.09 and 3 at -2.34 in r²SCAN; counted from free Hhfac's F bonded to C (the mean of 3 such atoms, at 694.42 eV in r²SCAN) and free Hhfac's F bonded to C (the mean of 3 such atoms, at 694.56 eV in r²SCAN, which lie from 694.52 to 694.63); its sort is unchecked against measurements", "r²SCAN": -2.21, "RPBE": -2.29, "PBEsol": -2.18}, {"member": "Mo(110), with half a layer of O in threefold hollows (2×1)", "note": "1s of F in Hhfac, bonded to C; counted from free Hhfac's F bonded to C (the mean of 6 such atoms, at 694.49 eV in r²SCAN, which lie from 694.41 to 694.63); its sort is unchecked against measurements", "r²SCAN": -1.93, "RPBE": -1.97, "PBEsol": -1.89}, {"member": "bare W(110)", "note": "1s of F in Hhfac, bonded to C, and to W of the surface; counted from free Hhfac's F bonded to C (the mean of 3 such atoms, at 694.56 eV in r²SCAN, which lie from 694.52 to 694.63); its sort is unchecked against measurements", "r²SCAN": -2.32, "RPBE": -2.45, "PBEsol": -2.35}, {"member": "bare TiN(100)", "note": "1s of F in Hhfac, bonded to C; counted from free Hhfac's F bonded to C (the mean of 6 such atoms, at 694.49 eV in r²SCAN, which lie from 694.41 to 694.63); its sort is unchecked against measurements", "r²SCAN": -3.64, "RPBE": -3.68, "PBEsol": -3.62}, {"member": "TiN(111), with a full layer of O in the places of the next N, and H on one O in three", "note": "1s of F in Hhfac, bonded to C; counted from free Hhfac's F bonded to C (the mean of 6 such atoms, at 694.49 eV in r²SCAN, which lie from 694.41 to 694.63); its sort is unchecked against measurements", "r²SCAN": -3.03, "RPBE": -3.06, "PBEsol": -3.05}, {"member": "β-Si₃N₄(0001) with 6.0 NH₂ and 6.0 NH per nm²", "note": "1s of F in Hhfac, bonded to C; the mean of 3 at -3.16 and 3 at -2.76 in r²SCAN; counted from free Hhfac's F bonded to C (the mean of 3 such atoms, at 694.42 eV in r²SCAN) and free Hhfac's F bonded to C (the mean of 3 such atoms, at 694.56 eV in r²SCAN, which lie from 694.52 to 694.63); its sort is unchecked against measurements", "r²SCAN": -2.96, "HSE06": -2.99, "PBEsol": -2.97}, {"member": "hydroxylated α-Al₂O₃(0001), with 15.3 bridging OH per nm²", "note": "1s of F in Hhfac (which has no bond to the surface), bonded to C; counted from free Hhfac's F bonded to C (the mean of 6 such atoms, at 694.49 eV in r²SCAN, which lie from 694.41 to 694.63); its own record has a doubt; its sort is unchecked against measurements. Its energy was slow to settle, probably as electrons drifted into a level that the hole pulls down, so every functional's value may include some or all of that transfer. Its values, but for PBEsol's, are from a second start, which stops sooner, with less transfer of electrons, and where a transfer is real the first may be the better.", "HSE06": -0.97, "PBEsol": -1.06}, {"member": "hydroxylated monoclinic HfO₂(-111), with 2.3 terminal OH and 2.3 bridging OH per nm²", "note": "1s of F in Hhfac, bonded to C, and to Hf of the surface; counted from free Hhfac's F bonded to C (the one at 694.42 eV in r²SCAN, 1.35 Å from its heavy neighbour); its sort is unchecked against measurements", "r²SCAN": -1.38, "HSE06": -1.42, "PBEsol": -1.46}, {"member": "amorphous SiO₂ with 4.1 OH per nm²", "note": "1s of F in Hhfac (which has no bond to the surface), bonded to C; counted from free Hhfac's F bonded to C (the mean of 6 such atoms, at 694.49 eV in r²SCAN, which lie from 694.41 to 694.63); its sort is unchecked against measurements", "r²SCAN": -0.53, "HSE06": -0.56, "PBEsol": -0.56}, {"member": "α-cristobalite SiO₂(101) with 4.9 single silanols per nm²", "note": "1s of F in Hhfac (which has no bond to the surface), bonded to C; counted from free Hhfac's F bonded to C (the mean of 6 such atoms, at 694.49 eV in r²SCAN, which lie from 694.41 to 694.63); its sort is unchecked against measurements", "r²SCAN": 0.01, "HSE06": 0.02, "PBEsol": -0.03}, {"member": "amorphous SiO₂ with 4.1 Si–CH₃ per nm²", "note": "1s of F in Hhfac (which has no bond to the surface), bonded to C; counted from free Hhfac's F bonded to C (the mean of 6 such atoms, at 694.49 eV in r²SCAN, which lie from 694.41 to 694.63); its sort is unchecked against measurements", "r²SCAN": -1.14, "HSE06": -1.11, "PBEsol": -1.18}]}, {"quantity": "shift from free Hhfac's O bonded to C, in eV", "methods_and_checks": ["Plane-wave PAW DFT in VASP 6.6.1, as the difference of total energies with and without a core hole, corrected on a surface for the hole's periodic images. Each functional takes the same structure, which r²SCAN+rVV10 in our DFT code relaxed, mostly from a learned potential's proposal. Each element's binding energies are tied to one measured line, so the functionals' agreement on their size shows little, and it's their changes between members that test them. The runs have a frozen core, and on our test molecules r²SCAN's 2p shifts of Al, Si, P and S were on average 6 to 7% larger than all-electron PySCF's, by up to 0.6 eV, and some metals' were off by as large a share or more. A small shift whose initial- and final-state parts nearly cancel can be off by a larger one. A member with unlike atoms of an element gives the sort that its note names. Unless the quantity names an element, that atom can be of another element from one member to the next, as the one that binds comes first. Outside metals each face has its own zero, its vacuum level, so a change of binding energy between faces includes that of their potentials, and spectra wouldn't show it as it stands. Members can differ in their site and coverage, and their own records have the known errors."], "members": [{"member": "bare Cu(111)", "note": "1s of O in Hhfac, bonded to C, and to Cu of the surface; counted from free Hhfac's O bonded to C; its sort is unchecked against measurements", "r²SCAN": -3.48, "RPBE": -3.53, "PBEsol": -3.33}, {"member": "bare Ru(0001)", "note": "1s of O in Hhfac, bonded to C, and to Ru of the surface; counted from free Hhfac's O bonded to C; its sort is unchecked against measurements", "RPBE": -3.32, "PBEsol": -3.09}, {"member": "Ru(0001), with a quarter layer of O in hcp hollows (2×2)", "note": "1s of O in Hhfac, bonded to C, and to 2 Ru of the surface; counted from free Hhfac's O bonded to C; its sort is unchecked against measurements", "RPBE": -2.8, "PBEsol": -2.55}, {"member": "bare Mo(110)", "note": "1s of O in Hhfac, bonded to C, and to 2 Mo of the surface; counted from free Hhfac's O bonded to C; its sort is unchecked against measurements", "RPBE": -2.86, "PBEsol": -2.61}, {"member": "Mo(110), with half a layer of O in threefold hollows (2×1)", "note": "1s of O in Hhfac, bonded to C, and to 3 Mo of the surface; counted from free Hhfac's O bonded to C; its sort is unchecked against measurements", "RPBE": -1.61, "PBEsol": -1.4}, {"member": "bare W(110)", "note": "1s of O in Hhfac, bonded to C, and to W of the surface; counted from free Hhfac's O bonded to C; its sort is unchecked against measurements", "PBEsol": -2.68}, {"member": "bare TiN(100)", "note": "1s of O in Hhfac, bonded to C, and to Ti of the surface; counted from free Hhfac's O bonded to C; its sort is unchecked against measurements", "RPBE": -4.65, "PBEsol": -4.49}, {"member": "TiN(111), with a full layer of O in the places of the next N, and H on one O in three", "note": "1s of O in Hhfac, bonded to C, and to Ti of the surface; counted from free Hhfac's O bonded to C; its sort is unchecked against measurements", "RPBE": -3.89, "PBEsol": -3.79}, {"member": "β-Si₃N₄(0001) with 6.0 NH₂ and 6.0 NH per nm²", "note": "1s of O in Hhfac, bonded to C; counted from free Hhfac's O bonded to C; its sort is unchecked against measurements", "r²SCAN": -4.38, "HSE06": -4.51, "PBEsol": -4.33}, {"member": "hydroxylated α-Al₂O₃(0001), with 15.3 bridging OH per nm²", "note": "1s of O in Hhfac (which has no bond to the surface), bonded to C; counted from free Hhfac's O bonded to C; its own record has a doubt; its sort is unchecked against measurements. Its energy was slow to settle, probably as electrons drifted into a level that the hole pulls down, so every functional's value may include some or all of that transfer. Its values, but for PBEsol's, are from a second start, which stops sooner, with less transfer of electrons, and where a transfer is real the first may be the better.", "HSE06": -1.43, "PBEsol": -1.64}, {"member": "hydroxylated monoclinic HfO₂(-111), with 2.3 terminal OH and 2.3 bridging OH per nm²", "note": "1s of O in Hhfac, bonded to C, and to Hf of the surface; counted from free Hhfac's O bonded to C; its sort is unchecked against measurements", "r²SCAN": -2.09, "HSE06": -2.16, "PBEsol": -2.11}, {"member": "amorphous SiO₂ with 4.1 OH per nm²", "note": "1s of O in Hhfac (which has no bond to the surface), bonded to C; counted from free Hhfac's O bonded to C; its sort is unchecked against measurements", "r²SCAN": -0.45, "HSE06": -0.47, "PBEsol": -0.47}, {"member": "α-cristobalite SiO₂(101) with 4.9 single silanols per nm²", "note": "1s of O in Hhfac (which has no bond to the surface), bonded to C; counted from free Hhfac's O bonded to C; its sort is unchecked against measurements", "r²SCAN": 0.01, "HSE06": 0.02, "PBEsol": -0.04}, {"member": "amorphous SiO₂ with 4.1 Si–CH₃ per nm²", "note": "1s of O in Hhfac (which has no bond to the surface), bonded to C; counted from free Hhfac's O bonded to C; its sort is unchecked against measurements", "r²SCAN": -1.49, "PBEsol": -1.55}]}, {"quantity": "shift from free Hhfac's C bonded to H and 2 C, in eV", "methods_and_checks": ["Plane-wave PAW DFT in VASP 6.6.1, as the difference of total energies with and without a core hole, corrected on a surface for the hole's periodic images. Each functional takes the same structure, which r²SCAN+rVV10 in our DFT code relaxed, mostly from a learned potential's proposal. Each element's binding energies are tied to one measured line, so the functionals' agreement on their size shows little, and it's their changes between members that test them. The runs have a frozen core, and on our test molecules r²SCAN's 2p shifts of Al, Si, P and S were on average 6 to 7% larger than all-electron PySCF's, by up to 0.6 eV, and some metals' were off by as large a share or more. A small shift whose initial- and final-state parts nearly cancel can be off by a larger one. A member with unlike atoms of an element gives the sort that its note names. Unless the quantity names an element, that atom can be of another element from one member to the next, as the one that binds comes first. Outside metals each face has its own zero, its vacuum level, so a change of binding energy between faces includes that of their potentials, and spectra wouldn't show it as it stands. Members can differ in their site and coverage, and their own records have the known errors."], "members": [{"member": "bare Cu(111)", "note": "1s of C in Hhfac, bonded to H and 2 C, and to Cu of the surface; counted from free Hhfac's C bonded to H and 2 C; its sort is unchecked against measurements", "r²SCAN": -2.72, "RPBE": -2.76, "PBEsol": -2.59}, {"member": "bare Ru(0001)", "note": "1s of C in Hhfac, bonded to H and 2 C, and to Ru of the surface; counted from free Hhfac's C bonded to H and 2 C; its sort is unchecked against measurements", "r²SCAN": -2.4, "RPBE": -2.35, "PBEsol": -2.17}, {"member": "Ru(0001), with a quarter layer of O in hcp hollows (2×2)", "note": "1s of C in Hhfac, bonded to H and 2 C; counted from free Hhfac's C bonded to H and 2 C; its sort is unchecked against measurements", "r²SCAN": -2.46, "RPBE": -2.44, "PBEsol": -2.3}, {"member": "bare Mo(110)", "note": "1s of C in Hhfac, bonded to H and 2 C, and to 2 Mo of the surface; counted from free Hhfac's C bonded to H and 2 C; its sort is unchecked against measurements", "r²SCAN": -2.67, "RPBE": -2.62, "PBEsol": -2.43}, {"member": "Mo(110), with half a layer of O in threefold hollows (2×1)", "note": "1s of C in Hhfac, bonded to H and 2 C; counted from free Hhfac's C bonded to H and 2 C; its sort is unchecked against measurements", "r²SCAN": -2.46, "RPBE": -2.49, "PBEsol": -2.36}, {"member": "bare W(110)", "note": "1s of C in Hhfac, bonded to H and 2 C, and to 2 W of the surface; counted from free Hhfac's C bonded to H and 2 C; its sort is unchecked against measurements", "r²SCAN": -2.38, "RPBE": -2.38, "PBEsol": -2.25}, {"member": "bare TiN(100)", "note": "1s of C in Hhfac, bonded to H and 2 C; counted from free Hhfac's C bonded to H and 2 C; its sort is unchecked against measurements", "r²SCAN": -4.21, "RPBE": -4.2, "PBEsol": -4.06}, {"member": "TiN(111), with a full layer of O in the places of the next N, and H on one O in three", "note": "1s of C in Hhfac, bonded to H and 2 C; counted from free Hhfac's C bonded to H and 2 C; its sort is unchecked against measurements", "r²SCAN": -3.49, "RPBE": -3.55, "PBEsol": -3.49}, {"member": "β-Si₃N₄(0001) with 6.0 NH₂ and 6.0 NH per nm²", "note": "1s of C in Hhfac, bonded to H and 2 C; counted from free Hhfac's C bonded to H and 2 C; its sort is unchecked against measurements", "r²SCAN": -4.05, "HSE06": -4.09, "PBEsol": -4.01}, {"member": "hydroxylated monoclinic HfO₂(-111), with 2.3 terminal OH and 2.3 bridging OH per nm²", "note": "1s of C in Hhfac, bonded to H and 2 C; counted from free Hhfac's C bonded to H and 2 C; its sort is unchecked against measurements", "r²SCAN": -2.14, "HSE06": -2.11, "PBEsol": -2.13}, {"member": "amorphous SiO₂ with 4.1 OH per nm²", "note": "1s of C in Hhfac (which has no bond to the surface), bonded to H and 2 C; counted from free Hhfac's C bonded to H and 2 C; its sort is unchecked against measurements", "r²SCAN": -0.67, "HSE06": -0.69, "PBEsol": -0.69}, {"member": "α-cristobalite SiO₂(101) with 4.9 single silanols per nm²", "note": "1s of C in Hhfac (which has no bond to the surface), bonded to H and 2 C; counted from free Hhfac's C bonded to H and 2 C; its sort is unchecked against measurements", "r²SCAN": -0.03, "HSE06": -0.02, "PBEsol": -0.07}, {"member": "amorphous SiO₂ with 4.1 Si–CH₃ per nm²", "note": "1s of C in Hhfac (which has no bond to the surface), bonded to H and 2 C; counted from free Hhfac's C bonded to H and 2 C; its sort is unchecked against measurements", "r²SCAN": -1.29, "HSE06": -1.3, "PBEsol": -1.35}], "agreement": {"margin": 0.1, "all methods": {"on_each_member's_sign": {"agree": 12, "disagree": 0, "too_close_to_tell": 1}, "on_each_pair's_order": {"agree": 68, "disagree": 0, "too_close_to_tell": 10}}, "PBEsol against r²SCAN": {"on_each_member's_sign": {"agree": 12, "disagree": 0, "too_close_to_tell": 1}, "on_each_pair's_order": {"agree": 68, "disagree": 0, "too_close_to_tell": 10}, "mean_difference": 0.0823, "mean_absolute_difference_as_percent_of_the_mean_size": 4.2, "mean_absolute_difference_in_changes_between_members_as_percent_of_their_mean_size": 8.7}, "RPBE against r²SCAN": {"on_each_member's_sign": {"agree": 8, "disagree": 0}, "on_each_pair's_order": {"agree": 21, "disagree": 0, "too_close_to_tell": 7}, "mean_difference": 0.0, "mean_absolute_difference_as_percent_of_the_mean_size": 1.1, "mean_absolute_difference_in_changes_between_members_as_percent_of_their_mean_size": 7.2}, "HSE06 against r²SCAN": {"on_each_member's_sign": {"agree": 4, "disagree": 0, "too_close_to_tell": 1}, "on_each_pair's_order": {"agree": 10, "disagree": 0}, "mean_difference": -0.006, "mean_absolute_difference_as_percent_of_the_mean_size": 1.3, "mean_absolute_difference_in_changes_between_members_as_percent_of_their_mean_size": 1.8}}}, {"quantity": "shift from free Hhfac's C bonded to 3 F and C, in eV", "methods_and_checks": ["Plane-wave PAW DFT in VASP 6.6.1, as the difference of total energies with and without a core hole, corrected on a surface for the hole's periodic images. Each functional takes the same structure, which r²SCAN+rVV10 in our DFT code relaxed, mostly from a learned potential's proposal. Each element's binding energies are tied to one measured line, so the functionals' agreement on their size shows little, and it's their changes between members that test them. The runs have a frozen core, and on our test molecules r²SCAN's 2p shifts of Al, Si, P and S were on average 6 to 7% larger than all-electron PySCF's, by up to 0.6 eV, and some metals' were off by as large a share or more. A small shift whose initial- and final-state parts nearly cancel can be off by a larger one. A member with unlike atoms of an element gives the sort that its note names. Unless the quantity names an element, that atom can be of another element from one member to the next, as the one that binds comes first. Outside metals each face has its own zero, its vacuum level, so a change of binding energy between faces includes that of their potentials, and spectra wouldn't show it as it stands. Members can differ in their site and coverage, and their own records have the known errors."], "members": [{"member": "bare Cu(111)", "note": "1s of C in Hhfac, bonded to 3 F and C; counted from free Hhfac's C bonded to 3 F and C (the one at 299.11 eV in r²SCAN, 1.34, 1.34, 1.34 and 1.52 Å from its heavy neighbours); its sort is unchecked against measurements. Of its like atoms that share a line, only the one with the hole gives the shift. They differ in the gas, so a step to another member can include a change of atom.", "r²SCAN": -3.01, "RPBE": -3.05, "PBEsol": -2.92}, {"member": "bare Ru(0001)", "note": "1s of C in Hhfac, bonded to 3 F and C; the mean of 1 at -2.60 and 1 at -2.41 in r²SCAN; counted from free Hhfac's C bonded to 3 F and C (the one at 298.76 eV in r²SCAN, 1.32, 1.34, 1.35 and 1.54 Å from its heavy neighbours) and free Hhfac's C bonded to 3 F and C (the one at 299.11 eV in r²SCAN, 1.34, 1.34, 1.34 and 1.52 Å from its heavy neighbours); its sort is unchecked against measurements", "r²SCAN": -2.51, "RPBE": -2.52, "PBEsol": -2.41}, {"member": "Ru(0001), with a quarter layer of O in hcp hollows (2×2)", "note": "1s of C in Hhfac, bonded to 3 F and C; counted from free Hhfac's C bonded to 3 F and C (the one at 298.76 eV in r²SCAN, 1.32, 1.34, 1.35 and 1.54 Å from its heavy neighbours); its sort is unchecked against measurements. Of its like atoms that share a line, only the one with the hole gives the shift. They differ in the gas, so a step to another member can include a change of atom.", "r²SCAN": -2.31, "RPBE": -2.3, "PBEsol": -2.19}, {"member": "bare Mo(110)", "note": "1s of C in Hhfac, bonded to 3 F and C; the mean of 1 at -2.55 and 1 at -2.53 in r²SCAN; counted from free Hhfac's C bonded to 3 F and C (the one at 298.76 eV in r²SCAN, 1.32, 1.34, 1.35 and 1.54 Å from its heavy neighbours) and free Hhfac's C bonded to 3 F and C (the one at 299.11 eV in r²SCAN, 1.34, 1.34, 1.34 and 1.52 Å from its heavy neighbours); its sort is unchecked against measurements", "r²SCAN": -2.54, "RPBE": -2.6, "PBEsol": -2.47}, {"member": "Mo(110), with half a layer of O in threefold hollows (2×1)", "note": "1s of C in Hhfac, bonded to 3 F and C; counted from free Hhfac's C bonded to 3 F and C (the one at 299.11 eV in r²SCAN, 1.34, 1.34, 1.34 and 1.52 Å from its heavy neighbours); its sort is unchecked against measurements. Of its like atoms that share a line, only the one with the hole gives the shift. They differ in the gas, so a step to another member can include a change of atom.", "r²SCAN": -2.33, "RPBE": -2.35, "PBEsol": -2.25}, {"member": "bare W(110)", "note": "1s of C in Hhfac, bonded to 3 F and C; the mean of 1 at -2.43 and 1 at -2.48 in r²SCAN; counted from free Hhfac's C bonded to 3 F and C (the one at 298.76 eV in r²SCAN, 1.32, 1.34, 1.35 and 1.54 Å from its heavy neighbours) and free Hhfac's C bonded to 3 F and C (the one at 299.11 eV in r²SCAN, 1.34, 1.34, 1.34 and 1.52 Å from its heavy neighbours); its sort is unchecked against measurements", "r²SCAN": -2.45, "RPBE": -2.52, "PBEsol": -2.45}, {"member": "bare TiN(100)", "note": "1s of C in Hhfac, bonded to 3 F and C; counted from free Hhfac's C bonded to 3 F and C (the one at 299.11 eV in r²SCAN, 1.34, 1.34, 1.34 and 1.52 Å from its heavy neighbours); its sort is unchecked against measurements. Of its like atoms that share a line, only the one with the hole gives the shift. They differ in the gas, so a step to another member can include a change of atom.", "r²SCAN": -4.19, "RPBE": -4.22, "PBEsol": -4.14}, {"member": "TiN(111), with a full layer of O in the places of the next N, and H on one O in three", "note": "1s of C in Hhfac, bonded to 3 F and C; counted from free Hhfac's C bonded to 3 F and C (the one at 298.76 eV in r²SCAN, 1.32, 1.34, 1.35 and 1.54 Å from its heavy neighbours); its sort is unchecked against measurements. Of its like atoms that share a line, only the one with the hole gives the shift. They differ in the gas, so a step to another member can include a change of atom.", "r²SCAN": -3.33, "RPBE": -3.38, "PBEsol": -3.37}, {"member": "β-Si₃N₄(0001) with 6.0 NH₂ and 6.0 NH per nm²", "note": "1s of C in Hhfac, bonded to 3 F and C; the mean of 1 at -3.16 and 1 at -3.22 in r²SCAN; counted from free Hhfac's C bonded to 3 F and C (the one at 298.76 eV in r²SCAN, 1.32, 1.34, 1.35 and 1.54 Å from its heavy neighbours) and free Hhfac's C bonded to 3 F and C (the one at 299.11 eV in r²SCAN, 1.34, 1.34, 1.34 and 1.52 Å from its heavy neighbours); its own record has a doubt; its sort is unchecked against measurements. At least one line's energy was slow to settle, probably as electrons drifted into a level that the hole pulls down, so every functional's value may include some or all of that transfer.", "r²SCAN": -3.19, "HSE06": -3.21, "PBEsol": -3.18}, {"member": "hydroxylated α-Al₂O₃(0001), with 15.3 bridging OH per nm²", "note": "1s of C in Hhfac (which has no bond to the surface), bonded to 3 F and C; counted from free Hhfac's C bonded to 3 F and C (the one at 298.76 eV in r²SCAN, 1.32, 1.34, 1.35 and 1.54 Å from its heavy neighbours); its own record has a doubt; its sort is unchecked against measurements. Its energy was slow to settle, probably as electrons drifted into a level that the hole pulls down, so every functional's value may include some or all of that transfer. Its values, but for PBEsol's, are from a second start, which stops sooner, with less transfer of electrons, and where a transfer is real the first may be the better. Of its like atoms that share a line, only the one with the hole gives the shift. They differ in the gas, so a step to another member can include a change of atom.", "HSE06": -1.0, "PBEsol": -1.14}, {"member": "hydroxylated monoclinic HfO₂(-111), with 2.3 terminal OH and 2.3 bridging OH per nm²", "note": "1s of C in Hhfac, bonded to 3 F and C; counted from free Hhfac's C bonded to 3 F and C (the one at 299.11 eV in r²SCAN, 1.34, 1.34, 1.34 and 1.52 Å from its heavy neighbours); its sort is unchecked against measurements. Of its like atoms that share a line, only the one with the hole gives the shift. They differ in the gas, so a step to another member can include a change of atom.", "HSE06": -1.58}, {"member": "amorphous SiO₂ with 4.1 OH per nm²", "note": "1s of C in Hhfac (which has no bond to the surface), bonded to 3 F and C; counted from free Hhfac's C bonded to 3 F and C (the one at 299.11 eV in r²SCAN, 1.34, 1.34, 1.34 and 1.52 Å from its heavy neighbours); its sort is unchecked against measurements. Of its like atoms that share a line, only the one with the hole gives the shift. They differ in the gas, so a step to another member can include a change of atom.", "r²SCAN": -0.71, "HSE06": -0.72, "PBEsol": -0.74}, {"member": "α-cristobalite SiO₂(101) with 4.9 single silanols per nm²", "note": "1s of C in Hhfac (which has no bond to the surface), bonded to 3 F and C; counted from free Hhfac's C bonded to 3 F and C (the one at 298.76 eV in r²SCAN, 1.32, 1.34, 1.35 and 1.54 Å from its heavy neighbours); its sort is unchecked against measurements. Of its like atoms that share a line, only the one with the hole gives the shift. They differ in the gas, so a step to another member can include a change of atom.", "r²SCAN": 0.02, "HSE06": 0.03, "PBEsol": -0.01}, {"member": "amorphous SiO₂ with 4.1 Si–CH₃ per nm²", "note": "1s of C in Hhfac (which has no bond to the surface), bonded to 3 F and C; counted from free Hhfac's C bonded to 3 F and C (the one at 298.76 eV in r²SCAN, 1.32, 1.34, 1.35 and 1.54 Å from its heavy neighbours); its sort is unchecked against measurements. Of its like atoms that share a line, only the one with the hole gives the shift. They differ in the gas, so a step to another member can include a change of atom.", "r²SCAN": -1.17, "HSE06": -1.17, "PBEsol": -1.22}]}, {"quantity": "shift from the substrate's own line, of a surface atom that the species has changed, in eV", "methods_and_checks": ["Plane-wave PAW DFT in VASP 6.6.1, as the difference of total energies with and without a core hole, corrected on a surface for the hole's periodic images. Each functional takes the same structure, which r²SCAN+rVV10 in our DFT code relaxed, mostly from a learned potential's proposal. Each element's binding energies are tied to one measured line, so the functionals' agreement on their size shows little, and it's their changes between members that test them. The runs have a frozen core, and on our test molecules r²SCAN's 2p shifts of Al, Si, P and S were on average 6 to 7% larger than all-electron PySCF's, by up to 0.6 eV, and some metals' were off by as large a share or more. A small shift whose initial- and final-state parts nearly cancel can be off by a larger one. A member with unlike atoms of an element gives the sort that its note names. Unless the quantity names an element, that atom can be of another element from one member to the next, as the one that binds comes first. Outside metals each face has its own zero, its vacuum level, so a change of binding energy between faces includes that of their potentials, and spectra wouldn't show it as it stands. Members can differ in their site and coverage, and their own records have the known errors."], "members": [{"member": "bare Cu(111)", "note": "2p3/2 of surface Cu bonded to 9 Cu, and to C of the species; its sort is unchecked against measurements", "r²SCAN": 0.02, "RPBE": 0.03, "PBEsol": 0.04}, {"member": "bare Ru(0001)", "note": "3d5/2 of surface Ru bonded to 9 Ru, and to O of the species; its sort is unchecked against measurements", "r²SCAN": -0.27, "RPBE": -0.27, "PBEsol": -0.23}, {"member": "Ru(0001), with a quarter layer of O in hcp hollows (2×2)", "note": "3d5/2 of surface Ru bonded to O and 9 Ru, and to C of the species; its sort is unchecked against measurements", "r²SCAN": 0.05, "RPBE": 0.05, "PBEsol": 0.05}, {"member": "bare Mo(110)", "note": "3d5/2 of surface Mo bonded to 10 Mo, and to O of the species; its sort is unchecked against measurements", "r²SCAN": -0.15, "RPBE": -0.18, "PBEsol": -0.17}, {"member": "Mo(110), with half a layer of O in threefold hollows (2×1)", "note": "3d5/2 of surface Mo bonded to O and 10 Mo, and to 2 O of the species; its sort is unchecked against measurements", "r²SCAN": 0.53, "RPBE": 0.49, "PBEsol": 0.5}, {"member": "bare W(110)", "note": "4f7/2 of surface W bonded to 10 W, and to O of the species; its sort is unchecked against measurements", "r²SCAN": -0.01, "RPBE": 0.0, "PBEsol": 0.01}, {"member": "bare TiN(100)", "note": "2p3/2 of surface Ti bonded to 5 N, and to O of the species; its sort is unchecked against measurements", "r²SCAN": 0.27, "RPBE": 0.22, "PBEsol": 0.22}, {"member": "TiN(111), with a full layer of O in the places of the next N, and H on one O in three", "note": "2p3/2 of surface Ti bonded to 3 O, and to O and C of the species; its sort is unchecked against measurements", "r²SCAN": 0.82, "RPBE": 0.7, "PBEsol": 0.66}, {"member": "β-Si₃N₄(0001) with 6.0 NH₂ and 6.0 NH per nm²", "note": "1s of surface N bonded to 2 H and Si, and to C of the species; its sort is unchecked against measurements", "r²SCAN": 3.45, "HSE06": 3.55, "PBEsol": 3.24}, {"member": "hydroxylated monoclinic HfO₂(-111), with 2.3 terminal OH and 2.3 bridging OH per nm²", "note": "4f7/2 of surface Hf bonded to 6 O, and to O of the species; its sort is unchecked against measurements", "r²SCAN": 0.06, "HSE06": 0.07, "PBEsol": 0.04}], "agreement": {"margin": 0.1, "all methods": {"on_each_member's_sign": {"agree": 6, "disagree": 0, "too_close_to_tell": 4}, "on_each_pair's_order": {"agree": 38, "disagree": 0, "too_close_to_tell": 7}}, "PBEsol against r²SCAN": {"on_each_member's_sign": {"agree": 6, "disagree": 0, "too_close_to_tell": 4}, "on_each_pair's_order": {"agree": 38, "disagree": 0, "too_close_to_tell": 7}, "mean_difference": -0.041, "mean_absolute_difference_as_percent_of_the_mean_size": 10.1, "mean_absolute_difference_in_changes_between_members_as_percent_of_their_mean_size": 9.0}, "RPBE against r²SCAN": {"on_each_member's_sign": {"agree": 5, "disagree": 0, "too_close_to_tell": 3}, "on_each_pair's_order": {"agree": 24, "disagree": 0, "too_close_to_tell": 4}, "mean_difference": -0.0275, "mean_absolute_difference_as_percent_of_the_mean_size": 12.3, "mean_absolute_difference_in_changes_between_members_as_percent_of_their_mean_size": 11.4}, "HSE06 against r²SCAN": {"on_each_member's_sign": {"agree": 1, "disagree": 0, "too_close_to_tell": 1}, "on_each_pair's_order": {"agree": 1, "disagree": 0}, "mean_difference": 0.055, "mean_absolute_difference_as_percent_of_the_mean_size": 3.1, "mean_absolute_difference_in_changes_between_members_as_percent_of_their_mean_size": 2.7}}}, {"quantity": "C 1s binding energy from the clean face's vacuum level, in eV", "methods_and_checks": ["Plane-wave PAW DFT in VASP 6.6.1, as the difference of total energies with and without a core hole, corrected on a surface for the hole's periodic images. Each functional takes the same structure, which r²SCAN+rVV10 in our DFT code relaxed, mostly from a learned potential's proposal. Each element's binding energies are tied to one measured line, so the functionals' agreement on their size shows little, and it's their changes between members that test them. The runs have a frozen core, and on our test molecules r²SCAN's 2p shifts of Al, Si, P and S were on average 6 to 7% larger than all-electron PySCF's, by up to 0.6 eV, and some metals' were off by as large a share or more. A small shift whose initial- and final-state parts nearly cancel can be off by a larger one. A member with unlike atoms of an element gives the sort that its note names. Unless the quantity names an element, that atom can be of another element from one member to the next, as the one that binds comes first. Outside metals each face has its own zero, its vacuum level, so a change of binding energy between faces includes that of their potentials, and spectra wouldn't show it as it stands. Members can differ in their site and coverage, and their own records have the known errors."], "members": [{"member": "β-Si₃N₄(0001) with 6.0 NH₂ and 6.0 NH per nm²", "note": "1s of C in Hhfac, bonded to O and 2 C, and to N of the surface; its sort is unchecked against measurements", "r²SCAN": 292.02, "HSE06": 292.19, "PBEsol": 291.94}, {"member": "hydroxylated monoclinic HfO₂(-111), with 2.3 terminal OH and 2.3 bridging OH per nm²", "note": "1s of C in Hhfac, bonded to O and 2 C, and to O of the surface; its sort is unchecked against measurements", "r²SCAN": 294.12, "HSE06": 294.3, "PBEsol": 294.01}, {"member": "amorphous SiO₂ with 4.1 OH per nm²", "note": "1s of C in Hhfac (which has no bond to the surface), bonded to 3 F and C; its sort is unchecked against measurements", "r²SCAN": 298.4, "HSE06": 298.64, "PBEsol": 298.15}, {"member": "α-cristobalite SiO₂(101) with 4.9 single silanols per nm²", "note": "1s of C in Hhfac (which has no bond to the surface), bonded to O and 2 C; its own record has a doubt; its sort is unchecked against measurements. Its energy was slow to settle, probably as electrons drifted into a level that the hole pulls down, so every functional's value may include some or all of that transfer.", "HSE06": 294.41, "PBEsol": 294.11}, {"member": "amorphous SiO₂ with 4.1 Si–CH₃ per nm²", "note": "1s of C in Hhfac (which has no bond to the surface), bonded to O and 2 C; its sort is unchecked against measurements", "r²SCAN": 293.09, "HSE06": 293.36, "PBEsol": 292.93}]}, {"quantity": "F 1s binding energy from the clean face's vacuum level, in eV", "methods_and_checks": ["Plane-wave PAW DFT in VASP 6.6.1, as the difference of total energies with and without a core hole, corrected on a surface for the hole's periodic images. Each functional takes the same structure, which r²SCAN+rVV10 in our DFT code relaxed, mostly from a learned potential's proposal. Each element's binding energies are tied to one measured line, so the functionals' agreement on their size shows little, and it's their changes between members that test them. The runs have a frozen core, and on our test molecules r²SCAN's 2p shifts of Al, Si, P and S were on average 6 to 7% larger than all-electron PySCF's, by up to 0.6 eV, and some metals' were off by as large a share or more. A small shift whose initial- and final-state parts nearly cancel can be off by a larger one. A member with unlike atoms of an element gives the sort that its note names. Unless the quantity names an element, that atom can be of another element from one member to the next, as the one that binds comes first. Outside metals each face has its own zero, its vacuum level, so a change of binding energy between faces includes that of their potentials, and spectra wouldn't show it as it stands. Members can differ in their site and coverage, and their own records have the known errors."], "members": [{"member": "β-Si₃N₄(0001) with 6.0 NH₂ and 6.0 NH per nm²", "note": "1s of F in Hhfac, bonded to C; the mean of 3 at 691.26 and 3 at 691.80 in r²SCAN; its sort is unchecked against measurements", "r²SCAN": 691.53, "HSE06": 691.54, "PBEsol": 691.48}, {"member": "hydroxylated α-Al₂O₃(0001), with 15.3 bridging OH per nm²", "note": "1s of F in Hhfac (which has no bond to the surface), bonded to C; its own record has a doubt; its sort is unchecked against measurements. Its energy was slow to settle, probably as electrons drifted into a level that the hole pulls down, so every functional's value may include some or all of that transfer. Its values, but for PBEsol's, are from a second start, which stops sooner, with less transfer of electrons, and where a transfer is real the first may be the better.", "HSE06": 693.56, "PBEsol": 693.39}, {"member": "hydroxylated monoclinic HfO₂(-111), with 2.3 terminal OH and 2.3 bridging OH per nm²", "note": "1s of F in Hhfac, bonded to C, and to Hf of the surface; its sort is unchecked against measurements", "r²SCAN": 693.04, "HSE06": 693.06, "PBEsol": 692.92}, {"member": "amorphous SiO₂ with 4.1 OH per nm²", "note": "1s of F in Hhfac (which has no bond to the surface), bonded to C; its sort is unchecked against measurements", "r²SCAN": 693.95, "HSE06": 693.98, "PBEsol": 693.88}, {"member": "α-cristobalite SiO₂(101) with 4.9 single silanols per nm²", "note": "1s of F in Hhfac (which has no bond to the surface), bonded to C; its sort is unchecked against measurements", "r²SCAN": 694.49, "HSE06": 694.56, "PBEsol": 694.42}, {"member": "amorphous SiO₂ with 4.1 Si–CH₃ per nm²", "note": "1s of F in Hhfac (which has no bond to the surface), bonded to C; its sort is unchecked against measurements", "r²SCAN": 693.35, "HSE06": 693.42, "PBEsol": 693.27}]}, {"quantity": "O 1s binding energy from the clean face's vacuum level, in eV", "methods_and_checks": ["Plane-wave PAW DFT in VASP 6.6.1, as the difference of total energies with and without a core hole, corrected on a surface for the hole's periodic images. Each functional takes the same structure, which r²SCAN+rVV10 in our DFT code relaxed, mostly from a learned potential's proposal. Each element's binding energies are tied to one measured line, so the functionals' agreement on their size shows little, and it's their changes between members that test them. The runs have a frozen core, and on our test molecules r²SCAN's 2p shifts of Al, Si, P and S were on average 6 to 7% larger than all-electron PySCF's, by up to 0.6 eV, and some metals' were off by as large a share or more. A small shift whose initial- and final-state parts nearly cancel can be off by a larger one. A member with unlike atoms of an element gives the sort that its note names. Unless the quantity names an element, that atom can be of another element from one member to the next, as the one that binds comes first. Outside metals each face has its own zero, its vacuum level, so a change of binding energy between faces includes that of their potentials, and spectra wouldn't show it as it stands. Members can differ in their site and coverage, and their own records have the known errors."], "members": [{"member": "β-Si₃N₄(0001) with 6.0 NH₂ and 6.0 NH per nm²", "note": "1s of O in Hhfac, bonded to H and C; its sort is unchecked against measurements", "r²SCAN": 536.02, "HSE06": 535.99, "PBEsol": 536.01}, {"member": "hydroxylated α-Al₂O₃(0001), with 15.3 bridging OH per nm²", "note": "1s of O in Hhfac (which has no bond to the surface), bonded to C; its own record has a doubt; its sort is unchecked against measurements. Its energy was slow to settle, probably as electrons drifted into a level that the hole pulls down, so every functional's value may include some or all of that transfer. Its values, but for PBEsol's, are from a second start, which stops sooner, with less transfer of electrons, and where a transfer is real the first may be the better.", "HSE06": 537.48, "PBEsol": 537.3}, {"member": "hydroxylated monoclinic HfO₂(-111), with 2.3 terminal OH and 2.3 bridging OH per nm²", "note": "1s of O in Hhfac, bonded to C, and to Hf of the surface; its sort is unchecked against measurements", "r²SCAN": 536.82, "HSE06": 536.75, "PBEsol": 536.83}, {"member": "amorphous SiO₂ with 4.1 OH per nm²", "note": "1s of O in Hhfac (which has no bond to the surface), bonded to C; its sort is unchecked against measurements", "r²SCAN": 538.45, "HSE06": 538.44, "PBEsol": 538.47}, {"member": "α-cristobalite SiO₂(101) with 4.9 single silanols per nm²", "note": "1s of O in Hhfac (which has no bond to the surface), bonded to H and C; its sort is unchecked against measurements", "r²SCAN": 540.51, "HSE06": 540.51, "PBEsol": 540.43}, {"member": "amorphous SiO₂ with 4.1 Si–CH₃ per nm²", "note": "1s of O in Hhfac (which has no bond to the surface), bonded to H and C; its sort is unchecked against measurements", "r²SCAN": 539.14, "HSE06": 539.1, "PBEsol": 539.03}]}]}